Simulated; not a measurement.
{"formula": "Tl2BeBr4", "space_group": "P2_1/m", "property": "refractive index and optical absorption", "method": {"name": "r²SCAN+rVV10 by independent particles, moved to HSE06's gap, without excitons, local fields, phonons or spin–orbit coupling", "program": "dft", "known_error": "In our tests on 54 crystals with direct gaps over 1.2 eV, it missed the refractive index measured below the gap by 3% on average, while Abbe numbers were about a quarter too high, and absorption near the edge was often only half the measured."}, "notes": ["If p, d or f levels of Tl form a band edge, spin–orbit coupling mixes them, which can brighten a weak or forbidden transition, though not one that parity forbids, and can shrink the spread between polarisations.", "The onsets share the error of HSE06's gap. In our tests on ten halides of Tl or Pb, HSE06 without spin–orbit coupling missed the measured gap by 0.3 eV on average, either way.", "In our tests on five halides of Tl or Pb, HSE06's gap with the coupling was 0.4 to 1.0 eV narrower than the measured one.", "Coordinates of k are in the reciprocal axes of the conventional cell.", "The remaining notes are on the crystal's structure and ground state.", "Without spin–orbit coupling, the gap in r²SCAN+rVV10 of a halide of Tl or Pb is typically about 10% too narrow.", "With spin–orbit coupling a gap in r²SCAN+rVV10 is usually too narrow, so it needn't be nearer the real one than the gap without."], "caution": "Some of these results are doubtful; see the notes after them.", "structure": {"cell": {"a": 6.712, "b": 7.054, "c": 9.334, "beta": 109.79}, "sites": [["Tl", "2e", 0.198, 0.25, 0.0308], ["Tl", "2e", 0.3166, 0.25, 0.5953], ["Be", "2e", 0.8187, 0.25, 0.2253], ["Br", "2e", 0.591, 0.25, 0.3455], ["Br", "2e", 0.6592, 0.25, 0.9749], ["Br", "4f", 0.0247, 0.0027, 0.2901]], "relaxed_in": "r²SCAN+rVV10", "starting_structure": "a guess, made by putting other elements into another crystal's structure, and relaxing or resizing it with learned potentials"}, "values": {"refractive_index_at_long_wavelengths": 2.08, "electronic_permittivity": 4.31, "refractive_index_at_589_nm": 2.15, "refractive_index_at_589_nm_by_polarisation": {"along b": 2.13, "at 5° from a": 2.15, "nearly perpendicular to the ab plane": 2.17}, "birefringence_at_long_wavelengths": 0.041, "birefringence_at_589_nm": 0.045, "abbe_number": 20, "onset_of_direct_absorption_at_1_per_μm_eV": 4.28, "onset_above_band_gap_eV": 0.17, "onset_of_direct_absorption_at_10_per_μm_eV": 4.71, "direct_absorption_at_589_nm_per_μm": 0, "efficiency_of_an_ideal_solar_cell_0.5_μm_thick_by_direct_absorption_percent": 0.0}, "ground_state": {"method": "r²SCAN+rVV10", "program": "dft", "energy_above_hull_meV_per_atom": 0, "magnetic_order": "none"}, "notes_on_the_results": {"notes": ["Every transition is moved up by 0.46 eV, which makes the least direct gap 4.21 eV, as in HSE06. The band gap in HSE06 is 4.11 eV, and without phonons nothing is absorbed between the two.", "The transition across r²SCAN+rVV10's least direct gap, at a point near k = (0.5, 0.32, 0), is weak: its Kane energy 2|p|²/m is 0.51 eV, as a mean over polarisations. The first transition at that point whose mean Kane energy is 1 eV or more lies 0.49 eV higher.", "Some polarisation reaches 1 per μm at 4.24 eV, and at 4.33 eV all of them do, a spread of 0.09 eV. The first polarisation lies at 8° from a and the last at 49° from a, 57° apart.", "Up to 11 eV, the mean ε₂, smoothed by 0.1 eV, has peaks of 7.6 at 5.9 eV and 4.1 at 10.7 eV.", "Spin–orbit coupling, which is left out, narrows the least direct gap by 0.32 eV, and may move the onsets by as much.", "The remaining notes are on the crystal's structure and ground state.", "An estimate puts this formula's other structure higher. It rests on a stored DFT result in the DFT code's r²SCAN, shifted by a fit to the scale of the DFT code's r²SCAN+rVV10. Only the shift depends on a structure that a learned potential relaxed."]}, "run_times": {"this_property": ["HSE06 single point with band energies (14 atoms, 18 k-points, bands at 8 k-points): 16 s on 16 vCPUs (Intel Xeon).", "r²SCAN+rVV10 single point with independent-particle optics (14 atoms, 48 k-points, 24-point k-mesh for the optics, 130 bands, k·p interpolation between the k-points): 67 s on 4 vCPUs (Intel Xeon).", "r²SCAN+rVV10 single point with independent-particle optics (14 atoms, 48 k-points, 1 k-point for the optics, 36 empty bands): 37 s on 4 vCPUs (Intel Xeon).", "Together these used 11 vCPU-minutes."]}}